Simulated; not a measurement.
{"formula": "Y2Ni4CuAs3", "space_group": "P-4m2", "property": "relaxed structure and formation energy", "method": {"name": "r²SCAN", "program": "dft", "known_error": "On compounds other than oxides and halides in our tests, it missed measured formation enthalpies by 0.06 eV per atom and volumes by 1.6% on average. Its competing phases and elements may have used any of our builds. Put on one zero, their energies agreed within 0.13 meV per atom in nine of ten, but about one magnetic run in fifty ended in another state."}, "notes": ["A learned potential took the relaxation's first steps, and DFT finished it. No distortion of lower symmetry was looked for, except any that an order of spins or orbitals brings, so the crystal may be unstable against one.", "The hull is built from a list of measured and predicted phases of these elements, in the same method. Most of those were relaxed by a learned potential and then loosely by DFT, which in a few left the potential's cell as it was.", "In our tests the cohesive energies of 22 transition metals missed by 0.4 eV per atom on average, and a compound carries its elements' errors in proportion.", "The states at the Fermi level are averaged over about 0.1 eV.", "A label such as Ni1 counts that element's sites, in the structure's order.", "Our list of phases has no other structure of this formula, so none was compared."], "structure": {"cell": {"a": 4.02, "c": 9.506}, "sites": [["Y", "2g", 0, 0.5, 0.249], ["Ni", "1a", 0, 0, 0], ["Ni", "1b", 0.5, 0.5, 0], ["Ni", "2g", 0, 0.5, 0.6252], ["Cu", "1c", 0.5, 0.5, 0.5], ["As", "1d", 0, 0, 0.5], ["As", "2g", 0, 0.5, 0.8657]], "relaxed_in": "r²SCAN", "before_relaxation": {"source": "a calculated one from the Alexandria database", "space_group": "P-4m2", "cell": {"a": 4.046, "c": 9.62}, "sites": [["Y", "2g", 0, 0.5, 0.249], ["Ni", "1a", 0, 0, 0], ["Ni", "1b", 0.5, 0.5, 0], ["Ni", "2g", 0, 0.5, 0.6264], ["Cu", "1c", 0.5, 0.5, 0.5], ["As", "1d", 0, 0, 0.5], ["As", "2g", 0, 0.5, 0.8651]]}}, "values": {"formation_energy_eV_per_atom": -0.788, "energy_above_hull_meV_per_atom": 34, "cohesive_energy_eV_per_atom": 4.72, "band_gap_eV": 0.0, "states_at_fermi_level_per_eV_per_atom": 0.49, "unenhanced_sommerfeld_coefficient_mJ_per_K2_per_mol_of_atoms": 1.15, "density_g_per_cm3": 7.58, "volume_Å3_per_atom": 15.36, "magnetic_order": "none", "dimensions_of_bonding": 3, "is_polar": false, "nearest_neighbours_Å": {"Ni–As": 2.29, "Ni–Cu": 2.34, "Y–As": 3.04}, "neighbours": {"Y": "6 As (4 at 3.04 and 2 at 3.12 Å), 8 Ni (4 at 3.08 and 4 at 3.11 Å) and 2 Cu at 3.12 Å [YAs₆ trigonal prism; 1 more As at 3.64 Å]", "Ni1 and Ni2": "4 As at 2.38 Å, 4 Ni at 2.84 Å and 4 Y at 3.11 Å [NiAs₄ tetrahedron, angles 107 to 115°]", "Ni3": "3 As (1 at 2.29 and 2 at 2.34 Å), 2 Cu at 2.34 Å and 4 Y at 3.08 Å", "Cu": "4 Ni at 2.34 Å, 4 As at 2.84 Å and 4 Y at 3.12 Å", "As1": "4 Ni at 2.34 Å, 4 Cu at 2.84 Å and 4 Y at 3.12 Å", "As2": "5 Ni (1 at 2.29 and 4 at 2.38 Å) and 4 Y at 3.04 Å"}, "lowest_mixture_of_other_formulas": [{"formula": "Y6Ni20As13", "space_group": "P-6", "share_of_atoms": 0.557, "formation_energy_eV_per_atom": -0.731, "structure_is_by_analogy": true}, {"formula": "YAs", "space_group": "Fm-3m", "share_of_atoms": 0.229, "formation_energy_eV_per_atom": -1.816, "structure_is_from": "the Materials Project"}, {"formula": "Ni", "share_of_atoms": 0.114}, {"formula": "Cu", "share_of_atoms": 0.1}], "energy_above_that_mixture_meV_per_atom": 34}, "notes_on_the_results": {"notes": ["Through its 6 As, Y shares faces with 2 Y, edges with 2 Y, 9 Ni and 2 Cu, and corners with 8 Y (Y–As–Y 126 to 138°), 10 Ni and 4 Cu. Through their 4 As, Ni1 and Ni2 each share edges with 4 Y and 4 Ni, and corners with 8 Y and 8 Ni (Ni–As–Ni 115 to 122°). Through its 3 As, Ni3 shares edges with 5 Y and 2 Cu, and corners with 2 Y, 10 Ni (Ni–As–Ni 105 to 122°) and 4 Cu. Through its 4 As, Cu shares edges with 4 Y, 4 Ni and 4 Cu, and corners with 8 Y, 8 Ni and 4 Cu (Cu–As–Cu 180°).", "The formation energy is relative to hcp Y (ferromagnetic in r²SCAN, unlike the real metal; the moments lower that metal by about 40 meV per Y atom), ferromagnetic fcc Ni, fcc Cu and black As (not its usual form).", "No lower state came from starting with parallel or opposed spins."]}, "run_times": {"relaxation_and_ground_state": ["The learned potential PET-OMat, first guess at the structure, which DFT may not use (10 atoms): 9 s on 4 vCPUs (Intel Xeon).", "r²SCAN single point, 12 runs: from 12 s (10 atoms, 216 k-points, light settings) to 62 s (20 atoms, 100 k-points, spin-polarised, light settings) on 4 vCPUs (AMD EPYC), summing to 4.9 min.", "r²SCAN single point (20 atoms, 108 k-points, spin-polarised, light settings): 30 s on 16 vCPUs (AMD EPYC).", "r²SCAN relaxation (10 atoms, 256 k-points, 5 steps): 34 s on 4 vCPUs (AMD EPYC).", "r²SCAN single point with band energies (10 atoms, 294 k-points, bands at 148 k-points): 13 s on 16 vCPUs (AMD EPYC).", "Together these used 34 vCPU-minutes."]}}